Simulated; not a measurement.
{"formula": "Ba2CaInTe5", "space_group": "Cmc2_1", "property": "Bader charges", "method": {"name": "r²SCAN+rVV10, with Bader's analysis of the density", "program": "our DFT code", "known_error": "In our tests on over 100 crystals, our DFT code's and VASP's mean charges of an element differed by 0.01 e in the median, and by about 0.3 e at most, in perchlorates, where our DFT code's match a calculation with all the electrons."}, "notes": ["Sites are numbered by element in the order of the structure's list, and are given only where an element's atoms differ by 0.05 e or more.", "A Bader charge is not an oxidation state: in a salt it's usually smaller, and in an alloy it also counts how the atoms share the space.", "Our own script averages the atoms' charges, and gives any maximum of the density on a bond between two like atoms of a non-metal or metalloid to those atoms.", "Electrons between the atoms, as in an electride, count as an atom's unless the density has a maximum there.", "The values leave out spin–orbit coupling."], "structure": {"cell": {"a": 4.595, "b": 20.158, "c": 14.097}, "sites": [["Ba", "4a", 0, 0.1199, 0], ["Ba", "4a", 0, 0.1278, 0.3659], ["Ca", "4a", 0, 0.2098, 0.6698], ["In", "4a", 0, 0.4389, 0.2513], ["Te", "4a", 0, 0.0483, 0.634], ["Te", "4a", 0, 0.2978, 0.0196], ["Te", "4a", 0, 0.3072, 0.3268], ["Te", "4a", 0, 0.3628, 0.68], ["Te", "4a", 0, 0.4969, 0.9228]], "relaxed_in": "r²SCAN+rVV10", "starting_structure": "a calculated one from the Alexandria database"}, "values": {"mean_charges_e": {"Ba": 1.41, "Ca": 1.45, "In": 0.77, "Te": -1.01}, "charges_of_unlike_sites_e": {"Te1": -0.67, "Te2": -1.12, "Te3": -1.09, "Te4": -1.23, "Te5": -0.93}, "mean_basin_volumes_Å3": {"Ba": 28.5, "Ca": 14.8, "In": 23.3, "Te": 46.3}}, "ground_state": {"method": "r²SCAN+rVV10", "program": "our DFT code", "energy_above_hull_meV_per_atom": 84, "magnetic_order": "none"}, "run_times": {"this_property": ["Our DFT code, r²SCAN+rVV10 single point with Bader charges (18 atoms, 144 k-points): 87 s on 16 vCPUs (Intel Xeon)."]}}